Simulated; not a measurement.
{"material": "amorphous SiO₂/largely crystalline HfO₂ with an oxide layer of 75% Li and 25% Sr", "family": "dipole layers between amorphous silica and largely crystalline hafnia", "design": {"dopant": "Sr", "codopant": "Li", "share": 75}, "added_cations_1e14_per_cm2": {"Li": 5.44, "Sr": 1.81}, "method": "Learned potentials made this structure. NEP89 quenched the two films, and PET-MAD relaxed them, and then, with every mass set to 25 u, melted the middle of the stack at 5000 K, held it at 3200 K for 4.5 ps, cooled it to 1400 K in 9 ps and then to 100 K, and relaxed it. r²SCAN at 500 eV (PAW, Γ point, dipole correction) then relaxed it for up to 12 steps, towards 0.12 eV/Å. Atoms tagged 0 stayed where the potentials put them, and those tagged 2 moved as one body. The undoped stacks' and crystalline oxides' values were calculated beforehand in the DFT code, with the same PAW files. A threshold shift is the vacuum step of a blank, which is the same stack with a layer of HfO₂, less this stack's.", "check_against_measurements": "This method missed its check: for six elements, differences between mean shifts were 0.32 V off, where 0.25 was allowed and predicting no change gives 0.44. That supports a large change's direction, and not its size. The other quantities are unchecked. No measured shift was compared for Li. Measured with Sr alone, in other stacks: the most negative of five caps of unknown dose (Kirsch et al., Applied Physics Letters, 2008), whose shifts were 0.25 to 0.6 V in size (Sivasubramani et al., VLSI Symposium 2007).", "limits": "There is no silicon channel, gate metal or fixed charge, and the layer was put at the interface by hand. The potentials have no explicit long-range electrostatics. PET-MAD's energies favour large dipoles more than r²SCAN's do, so it probably exaggerates differences between layers. The slab's free faces can set its gap. The melt's height is fixed by an assumed volume for each oxide, which the added thickness mostly repeats.", "note": "This is one small glass. Its step scatters from glass to glass by 0.6 to 1.2 V, depending on the layer, so only the mean of many is a prediction. A state's shares are as the DFT code divides it among the atoms, and another division would give other shares.", "zero_of_the_shifts": "The blank only adds HfO₂ to HfO₂, which should shift nothing, yet its vacuum step lies 0.26 ± 0.05 V from that of the stack with no layer, for an unknown cause. So the zero of these shifts is unsure by about that much, and those from the blank were mostly more negative than the measured ones.", "threshold_shift_of_all_cells_V": {"mean": -1.035, "standard_error": 0.076, "cells": 128, "mean_from_the_stack_with_no_layer": -0.77}, "r2SCAN": {"vacuum_step_hafnia_less_silica_eV": -0.683, "slab_gap_eV": 4.418, "highest_filled_state_shares": {"O": 0.94, "Si": 0.04, "Hf": 0.0, "Li": 0.0, "Sr": 0.01}, "lowest_empty_state_shares": {"O": 0.43, "Si": 0.01, "Hf": 0.55, "Li": 0.01, "Sr": 0.0}, "threshold_shift_V": -0.994, "largest_force_left_eV_per_angstrom": 0.071, "dopants": {"Li": {"effective_coordination_number": 3.36, "oxygen_bond_angstrom": 1.963, "share_of_its_oxygens_on_Si": 0.6, "share_of_its_oxygens_on_Hf": 0.5}, "Sr": {"effective_coordination_number": 3.65, "oxygen_bond_angstrom": 2.417, "share_of_its_oxygens_on_Si": 0.89, "share_of_its_oxygens_on_Hf": 0.22}}, "Si_O_Si_bridges": 41, "oxygens_on_one_Si": 14, "O_O_bonds": 0}, "structure_from_the_learned_potentials": {"cell_angstrom": [10.5, 10.5, 28.0], "elements": "O O O O Si O O Si Si Si O O Si O O O O Si Si O O O O O Si Si O Si O O O O O Si Si Si O Si Si Si Si O O O O O O Si O O O O O O O O O O Si Si Si O O Si O O Si O O O Si O O O Hf O O Hf O O O Hf O O Hf O Hf Hf O O O O Hf Hf Hf O O O Hf Hf O O O O O O O Hf Hf Hf Hf O O Hf Hf O O O O Hf O O Hf Hf O Hf O Hf O O O Hf O O O O O O Hf O O O O O Li Li Li O O Li Sr O Li O O Li Sr", "tags": "0100101111100111011011101001101010000000011100100110101000010000011011102121121212222122211211122112222222111111122211111211211212121212222212111111111111111", "positions_angstrom": [[6.782, 2.084, 7.571], [10.258, 7.054, 10.23], [2.41, 1.189, 8.368], [6.141, 0.869, 5.331], [2.643, 4.428, 13.872], [6.708, 7.78, 6.6], [0.825, 9.782, 17.062], [10.418, 1.043, 11.564], [10.113, 5.448, 9.839], [5.86, 9.455, 13.763], [3.439, 3.114, 14.48], [4.824, 8.987, 5.452], [7.979, 6.825, 7.018], [3.734, 1.819, 16.786], [4.725, 6.156, 9.81], [1.106, 3.955, 13.605], [10.348, 5.186, 8.253], [2.446, 0.412, 9.822], [8.599, 7.17, 9.939], [9.706, 1.882, 7.974], [1.399, 1.233, 10.785], [9.235, 10.018, 15.416], [8.479, 5.497, 10.05], [5.014, 4.557, 7.768], [5.201, 0.937, 11.288], [10.426, 5.354, 6.638], [1.465, 5.712, 6.186], [10.4, 4.036, 12.46], [2.11, 9.377, 9.435], [2.702, 5.34, 8.464], [10.074, 2.456, 12.279], [10.083, 3.88, 6.081], [10.171, 10.393, 12.599], [9.359, 0.531, 8.808], [7.016, 2.098, 5.958], [4.957, 0.007, 6.059], [5.346, 5.989, 5.51], [6.513, 0.741, 8.428], [1.21, 9.049, 8.092], [5.143, 7.518, 6.119], [9.977, 2.309, 6.427], [7.731, 7.992, 10.978], [7.457, 8.879, 13.874], [9.198, 2.317, 15.402], [9.336, 6.486, 6.142], [7.905, 10.429, 8.447], [3.816, 0.317, 10.669], [2.366, 6.455, 7.336], [0.948, 1.643, 6.092], [5.798, 10.279, 12.283], [6.135, 1.074, 9.968], [7.331, 5.355, 7.207], [0.438, 4.457, 10.879], [8.602, 1.874, 5.618], [3.988, 3.665, 10.148], [1.222, 7.476, 7.882], [6.362, 3.542, 5.558], [3.753, 7.246, 6.982], [2.174, 0.802, 6.772], [4.656, 3.924, 11.706], [5.979, 4.816, 6.488], [10.334, 9.829, 8.367], [5.356, 10.391, 7.657], [4.13, 4.898, 9.084], [1.809, 9.721, 6.744], [3.26, 4.516, 12.379], [4.369, 2.918, 15.758], [3.577, 0.885, 5.952], [9.352, 0.874, 10.354], [5.828, 4.874, 12.114], [8.255, 8.758, 15.348], [8.545, 7.534, 8.337], [7.637, 5.555, 20.842], [8.937, 4.054, 17.829], [2.385, 6.674, 21.139], [2.422, 6.91, 18.903], [9.65, 6.813, 18.93], [9.387, 1.422, 21.14], [7.615, 6.574, 17.567], [7.635, 8.081, 20.65], [5.557, 10.432, 14.966], [4.135, 4.09, 22.239], [4.127, 2.834, 20.656], [5.886, 8.046, 22.602], [2.385, 1.425, 21.14], [5.718, 6.938, 19.036], [5.888, 6.672, 21.134], [4.135, 9.339, 22.237], [2.388, 5.24, 22.669], [8.906, 7.274, 15.444], [7.149, 9.001, 16.553], [0.632, 8.08, 20.653], [7.532, 8.31, 18.554], [2.39, 0.379, 17.553], [4.187, 3.034, 18.615], [5.889, 5.238, 22.662], [0.634, 2.831, 20.658], [5.888, 9.443, 18.647], [5.8, 0.283, 17.002], [5.887, 1.423, 21.139], [9.386, 2.795, 22.61], [2.383, 8.047, 22.608], [5.886, 10.487, 22.665], [2.387, 10.489, 22.666], [4.135, 0.308, 20.847], [7.635, 2.83, 20.655], [3.957, 9.706, 17.023], [7.756, 3.05, 16.411], [5.828, 5.676, 17.309], [0.573, 3.108, 18.438], [4.104, 8.296, 18.54], [2.398, 9.453, 19.013], [2.713, 5.665, 14.898], [0.636, 9.336, 22.237], [7.636, 9.335, 22.236], [9.387, 10.485, 22.667], [4.968, 2.33, 12.052], [5.884, 2.404, 15.742], [4.169, 6.899, 16.91], [9.632, 0.545, 17.162], [9.267, 9.372, 18.419], [7.637, 0.306, 20.848], [2.351, 5.688, 17.11], [9.519, 5.992, 17.029], [9.385, 8.044, 22.605], [0.677, 8.333, 18.538], [2.389, 4.229, 18.549], [7.638, 4.089, 22.235], [5.398, 1.479, 18.783], [9.385, 5.238, 22.664], [9.75, 1.613, 18.954], [0.637, 4.087, 22.242], [0.609, 4.558, 16.767], [5.885, 2.798, 22.607], [7.644, 1.162, 17.252], [0.637, 0.304, 20.847], [0.638, 5.553, 20.848], [2.385, 2.798, 22.612], [9.388, 6.672, 21.135], [4.127, 8.083, 20.653], [2.36, 1.746, 19.046], [4.135, 5.557, 20.848], [5.897, 4.19, 18.587], [5.006, 8.1, 13.575], [2.012, 3.416, 10.367], [3.862, 7.292, 14.875], [0.374, 3.162, 15.402], [4.211, 4.274, 16.687], [0.85, 1.816, 16.906], [8.726, 9.208, 12.172], [7.356, 5.996, 13.519], [0.807, 7.06, 16.938], [7.649, 4.105, 19.299], [9.292, 4.969, 12.996], [6.993, 4.863, 15.805], [9.504, 0.847, 14.117], [5.24, 7.856, 11.088]]}, "structure_after_r2SCAN": {"cell_angstrom": [10.5, 10.5, 28.0], "elements": "O O O O Si O O Si Si Si O O Si O O O O Si Si O O O O O Si Si O Si O O O O O Si Si Si O Si Si Si Si O O O O O O Si O O O O O O O O O O Si Si Si O O Si O O Si O O O Si O O O Hf O O Hf O O O Hf O O Hf O Hf Hf O O O O Hf Hf Hf O O O Hf Hf O O O O O O O Hf Hf Hf Hf O O Hf Hf O O O O Hf O O Hf Hf O Hf O Hf O O O Hf O O O O O O Hf O O O O O Li Li Li O O Li Sr O Li O O Li Sr", "tags": "0100101111100111011011101001101010000000011100100110101000010000011011102121121212222122211211122112222222111111122211111211211212121212222212111111111111111", "positions_angstrom": [[6.782, 2.084, 7.571], [10.191, 6.962, 10.276], [2.41, 1.189, 8.368], [6.141, 0.869, 5.331], [2.579, 4.448, 13.759], [6.708, 7.78, 6.6], [0.881, 9.862, 16.891], [10.467, 0.94, 11.541], [10.041, 5.368, 9.838], [5.916, 9.474, 13.66], [3.362, 3.136, 14.372], [4.824, 8.987, 5.452], [7.979, 6.825, 7.018], [3.874, 1.851, 16.618], [4.715, 6.144, 9.838], [1.011, 4.053, 13.577], [10.348, 5.186, 8.253], [2.473, 0.396, 9.802], [8.548, 7.109, 9.926], [9.706, 1.882, 7.974], [1.447, 1.175, 10.8], [9.287, 10.056, 15.25], [8.401, 5.44, 9.981], [5.014, 4.557, 7.768], [5.212, 0.939, 11.246], [10.426, 5.354, 6.638], [1.465, 5.712, 6.186], [10.293, 3.922, 12.461], [2.125, 9.359, 9.422], [2.702, 5.34, 8.464], [10.166, 2.298, 12.38], [10.083, 3.88, 6.081], [10.209, 10.226, 12.491], [9.359, 0.531, 8.808], [7.016, 2.098, 5.958], [4.957, 0.007, 6.059], [5.346, 5.989, 5.51], [6.513, 0.741, 8.428], [1.21, 9.049, 8.092], [5.143, 7.518, 6.119], [9.977, 2.309, 6.427], [7.662, 7.928, 10.951], [7.502, 8.896, 13.74], [9.291, 2.3, 15.306], [9.336, 6.486, 6.142], [7.905, 10.429, 8.447], [3.866, 0.257, 10.602], [2.366, 6.455, 7.336], [0.948, 1.643, 6.092], [5.857, 10.284, 12.184], [6.145, 1.134, 9.943], [7.331, 5.355, 7.207], [0.314, 4.343, 10.875], [8.602, 1.874, 5.618], [4.022, 3.622, 10.092], [1.222, 7.476, 7.882], [6.362, 3.542, 5.558], [3.753, 7.246, 6.982], [2.174, 0.802, 6.772], [4.597, 3.876, 11.676], [5.979, 4.816, 6.488], [10.334, 9.829, 8.367], [5.356, 10.391, 7.657], [4.13, 4.898, 9.084], [1.809, 9.721, 6.744], [3.102, 4.399, 12.212], [4.426, 2.976, 15.565], [3.577, 0.885, 5.952], [9.377, 0.914, 10.341], [5.699, 4.84, 12.195], [8.318, 8.794, 15.201], [8.545, 7.534, 8.337], [7.714, 5.617, 20.653], [8.998, 4.094, 17.632], [2.462, 6.736, 20.95], [2.491, 6.967, 18.717], [9.727, 6.868, 18.751], [9.464, 1.484, 20.951], [7.694, 6.619, 17.428], [7.712, 8.143, 20.461], [5.621, 10.485, 14.83], [4.212, 4.152, 22.05], [4.204, 2.896, 20.467], [5.963, 8.109, 22.413], [2.462, 1.487, 20.951], [5.776, 6.98, 18.845], [5.965, 6.735, 20.945], [4.212, 9.401, 22.048], [2.465, 5.302, 22.48], [8.969, 7.314, 15.27], [7.201, 9.026, 16.388], [0.71, 8.142, 20.464], [7.61, 8.361, 18.381], [2.466, 0.426, 17.377], [4.276, 3.091, 18.432], [5.966, 5.3, 22.474], [0.711, 2.893, 20.469], [5.955, 9.489, 18.487], [5.864, 0.314, 16.873], [5.964, 1.485, 20.95], [9.464, 2.857, 22.422], [2.46, 8.109, 22.419], [5.963, 10.549, 22.476], [2.464, 10.551, 22.478], [4.212, 0.37, 20.658], [7.712, 2.893, 20.466], [4.023, 9.743, 16.851], [7.803, 3.101, 16.216], [5.907, 5.731, 17.127], [0.68, 3.156, 18.271], [4.168, 8.341, 18.356], [2.462, 9.509, 18.827], [2.754, 5.722, 14.709], [0.713, 9.398, 22.048], [7.714, 9.397, 22.047], [9.464, 10.548, 22.478], [4.898, 2.29, 12.037], [5.953, 2.54, 15.428], [4.236, 6.948, 16.717], [9.704, 0.642, 16.96], [9.326, 9.424, 18.21], [7.714, 0.368, 20.66], [2.416, 5.748, 16.948], [9.576, 6.033, 16.854], [9.462, 8.106, 22.416], [0.729, 8.399, 18.346], [2.492, 4.289, 18.376], [7.715, 4.151, 22.046], [5.474, 1.529, 18.622], [9.462, 5.3, 22.476], [9.834, 1.673, 18.755], [0.714, 4.149, 22.053], [0.692, 4.608, 16.619], [5.962, 2.86, 22.418], [7.681, 1.233, 17.077], [0.714, 0.366, 20.658], [0.715, 5.615, 20.66], [2.462, 2.86, 22.423], [9.465, 6.734, 20.946], [4.204, 8.145, 20.464], [2.44, 1.806, 18.86], [4.212, 5.619, 20.659], [5.998, 4.218, 18.369], [5.051, 8.13, 13.448], [2.081, 3.519, 10.66], [3.892, 7.333, 14.727], [0.447, 3.172, 15.332], [4.28, 4.33, 16.494], [0.965, 1.888, 16.725], [8.73, 9.107, 12.132], [7.299, 6.076, 13.388], [0.865, 7.118, 16.755], [7.737, 4.17, 19.112], [9.067, 4.732, 12.928], [7.104, 4.958, 15.644], [9.546, 0.881, 13.963], [5.12, 8.004, 10.958]]}, "run_times": ["melt and quench of 2 cells with the learned potential PET-MAD, 64 runs (157 atoms): 3,216 to 5,076 s each on 4 vCPUs (AMD EPYC).", "r²SCAN relaxation, 128 runs (157 atoms): 80 to 782 s each on 16 vCPUs (AMD EPYC, Intel Xeon).", "HSE06 single point, 4 runs (157 atoms): 375 to 654 s each on 16 vCPUs (AMD EPYC)."]}